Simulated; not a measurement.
{"formula": "NiMnO3", "space_group": "R-3", "property": "lattice thermal conductivity", "of": {"temperature_K": 300}, "method": {"name": "the phonons' Boltzmann equation with three-phonon, four-phonon and isotope scattering but none by spins, and wave-like tunnelling between branches, on forces from r²SCAN+U", "program": "The DFT code, phono3py 4.13 and FourPhonon 1.3, with our own scripts for the force constants", "known_error": "In our test of r²SCAN near 300 K on 44 crystals that are bonded in three dimensions, it lay typically 13% above single crystals' measured values and 50% above polycrystals', and one in ten was off by a factor of 2. None of those was a metal or a magnet, or held hydrogen."}, "notes": ["The crystal is taken as perfectly ordered, and any mixing of its elements on one kind of site, as in a solid solution, would usually lower the conductivity, and greatly if their masses differ widely.", "The conductivity is a mean over directions, for the perfect lattice as it is at 0 K, whether or not that survives to this temperature.", "The force constants were fitted to the forces in 142 randomly displaced supercells, with Born charges found by perturbation theory with PBEsol+U, on the crystal as relaxed in that, with a U of 3.9 eV on Mn and 6.2 eV on Ni.", "The forces are those of the ferrimagnetic state that was calculated, at 0 K. Heat that the spins carry is left out, and so is their scattering of phonons. That scattering would lower the lattice's part, above all where the spins are disordered. In our test at 300 K, MnF₂, MnO and MnTe, and NiO and Fe₂O₃ with a U, came out at 0.7 to 1.4 times their measured conductivities, but Cr₂O₃ at 3.4 times.", "The strongest bonds set the cubic forces' share, which says little of a loosely held atom.", "The carriers' medians are weighted by the heat that each mode carries, and that of the free path needn't be the product of the other two. These medians follow whichever modes still carry the heat, so more scattering can raise them.", "Branches are counted from the lowest at each wavevector.", "The phonons' mesh has 1,089 wavevectors, and a listed mode's share of the heat is that of all its equivalent wavevectors together. The modes nearest Γ also stand for the longer waves that the mesh misses, so their shares, and those of the lowest frequencies, depend on the mesh.", "Tunnelling between branches is in the conductivity, and is left out of the shares of the heat and of the medians.", "The grains' walls are taken to scatter every phonon. The values by axis within one grain have the bulk crystal's tunnelling.", "The heat capacity and the diffusivity too are the vibrations' alone.", "Wavevectors q are in the reciprocal axes of the conventional cell.", "The remaining notes are on the crystal's structure and ground state.", "In our tests on oxides, the gap in r²SCAN with a U missed measured ones by 0.5 eV on average, and was about as often too wide as too narrow.", "r²SCAN+U can choose the wrong magnetic order, or give one to a crystal that really has none."], "structure": {"cell": {"a": 4.908, "c": 13.618}, "sites": [["Ni", "6c", 0, 0, 0.1441], ["Mn", "6c", 0, 0, 0.3433], ["O", "18f", 0.0192, 0.3148, 0.2554]], "relaxed_in": "r²SCAN+U (U = 2.4 eV on Ni and 1.7 eV on Mn)", "starting_structure": "a calculated one from the Materials Project"}, "values": {"conductivity_W_per_m_K": 25, "conductivity_by_axis_W_per_m_K": {"a": 26, "b": 26, "c": 23}, "isotopically_pure_conductivity_W_per_m_K": 25, "conductivity_in_100_nm_grains_W_per_m_K": 12, "conductivity_by_axis_within_one_100_nm_grain_W_per_m_K": {"a": 13, "b": 13, "c": 11}, "frequency_below_which_heat_is_carried_in_100_nm_grains_cm-1": {"50%": 128, "90%": 257}, "percent_of_heat_by_the_lowest_three_branches_in_100_nm_grains": 77, "lattice_thermal_diffusivity_mm2_per_s": 7.9, "isochoric_heat_capacity_MJ_per_m3_K": 3.14, "heat_carriers": {"median_free_path_nm": 97, "median_speed_km_per_s": 4.2, "median_lifetime_ps": 19, "percent_of_heat_capacity_that_carries_half_the_heat": 0.77}, "frequency_below_which_heat_is_carried_cm-1": {"50%": 91, "90%": 190}, "percent_of_heat_by_frequency_cm-1": {"0 to 50": 18, "50 to 100": 36, "100 to 150": 27, "150 to 200": 10, "200 to 250": 4, "250 to 300": 3, "over 300": 3}, "percent_of_heat_by_branch": {"1": 29, "2": 29, "3": 29, "4": 2, "5": 1, "6": 2, "7 to 30": 7}, "modes_that_carry_the_most_heat": [{"branch": 3, "at": "q = (1/11, 0, 0)", "equivalent_wavevectors": 6, "frequency_cm-1": 58, "speed_km_per_s": 8.0, "lifetime_ps": 88, "percent_of_heat": 9.0}, {"branch": 2, "at": "q = (1/11, 0, 0)", "equivalent_wavevectors": 6, "frequency_cm-1": 33, "speed_km_per_s": 4.6, "lifetime_ps": 170, "percent_of_heat": 5.6}, {"branch": 1, "at": "q = (1/11, 0, 1/3)", "equivalent_wavevectors": 6, "frequency_cm-1": 46, "speed_km_per_s": 4.2, "lifetime_ps": 150, "percent_of_heat": 4.3}, {"branch": 1, "at": "q = (0, 1/11, 1/3)", "equivalent_wavevectors": 6, "frequency_cm-1": 46, "speed_km_per_s": 4.2, "lifetime_ps": 120, "percent_of_heat": 3.4}, {"branch": 3, "at": "q = (0, 0, 1/3)", "equivalent_wavevectors": 2, "frequency_cm-1": 60, "speed_km_per_s": 7.2, "lifetime_ps": 89, "percent_of_heat": 3.3}, {"branch": 3, "at": "q = (1/11, 0, 1/3)", "equivalent_wavevectors": 6, "frequency_cm-1": 83, "speed_km_per_s": 7.4, "lifetime_ps": 22, "percent_of_heat": 1.9}, {"branch": 3, "at": "q = (1/11, 1/11, 0)", "equivalent_wavevectors": 6, "frequency_cm-1": 99, "speed_km_per_s": 7.7, "lifetime_ps": 25, "percent_of_heat": 1.9}, {"branch": 1, "at": "q = (1/11, 0, 0)", "equivalent_wavevectors": 6, "frequency_cm-1": 31, "speed_km_per_s": 4.3, "lifetime_ps": 56, "percent_of_heat": 1.6}], "heat_capacity_weighted_anharmonic_linewidth_percent_of_frequency": 0.8, "cubic_forces_at_classical_thermal_displacements_percent_of_harmonic": 13, "four_phonon_percent_of_heat_carrying_phonons_scattering": 3, "tunnelling_percent_of_conductivity": 1}, "ground_state": {"method": "r²SCAN+U", "program": "dft", "energy_above_hull_meV_per_atom": 0, "magnetic_order": "ferrimagnetic"}, "notes_on_the_results": {"notes": ["The conductivity would be 3% higher without four-phonon scattering, and unchanged in the relaxation-time approximation.", "Our own correction for the longest sound waves, which phono3py's mesh samples poorly, gives 14% of the conductivity.", "By the fitted force constants, the lowest optical mode at Γ is 196 cm⁻¹, moving the atoms mostly along c, with 87% of its kinetic energy on Ni and 11% on Mn; and the lowest mode of the waves that double the cell, at q = (0, 0, 3/2), is 131 cm⁻¹, moving the atoms mostly perpendicular to c, with 56% of its kinetic energy on Mn, 31% on O and 13% on Ni.", "A separate calculation of its harmonic spectrum, by frozen waves, found no imaginary mode at its own wavevectors."]}, "run_times": {"this_property": ["Drawing of randomly displaced supercells: 1 s on 4 vCPUs (Intel Xeon).", "r²SCAN+U single point, 114 runs (spin-polarised): from 13 s (40 atoms, 12 k-points) to 43 s (50 atoms, 12 k-points) on 16 vCPUs (AMD EPYC), summing to 38 min.", "r²SCAN+U single point, 32 runs (spin-polarised): from 21 s (30 atoms, 9 k-points) to 37 s (40 atoms, 2×2×2 k-mesh) on 4 vCPUs (AMD EPYC), summing to 15 min.", "PBEsol+U single point, 2 runs (10 atoms, spin-polarised): 7 s (100 k-points) and 15 s (432 k-points) on 4 vCPUs (AMD EPYC).", "PBEsol+U relaxation (10 atoms, 100 k-points, spin-polarised, 5 steps): 12 s on 4 vCPUs (AMD EPYC).", "PBEsol+U single point with band energies, 2 runs (10 atoms, 432 k-points, spin-polarised): 10 s (bands at 133 k-points) and 11 s (bands at 141 k-points) on 16 vCPUs (AMD EPYC).", "PBEsol+U single point with band energies (10 atoms, 432 k-points, bands at 57 k-points, spin-polarised): 18 s on 4 vCPUs (AMD EPYC).", "PBEsol+U DFPT permittivity and Born charges with their ground state (10 atoms, 196 k-points, 256-point k-mesh for the field's response in a reduced basis, 840-point k-mesh for the sum of the electric susceptibility, spin-polarised): 3.2 min on 16 vCPUs (AMD EPYC).", "phono3py and FourPhonon, phonon Boltzmann transport with three-phonon scattering and randomly sampled four-phonon processes, after a fit of force constants to given forces (10 atoms, 1,089 three-phonon q-points): 3.9 min on 16 vCPUs (Intel Xeon).", "Together these used 13 vCPU-hours."]}}